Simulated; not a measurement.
{"formula": "HfZr2Fe9", "space_group": "R-3m", "property": "magnetocrystalline anisotropy and orbital moments", "method": {"name": "r²SCAN with spin–orbit coupling, in the projected form, by second variation, summed by tetrahedra, without the spins' canting", "program": "dft", "known_error": "On 20 ferromagnetic metals in our tests, given their measured structures and orders, it had the measured easy direction for 16 and the anisotropy constant within a factor of two for 10, but another order can reverse its sign. r²SCAN has no unique form for spins that can tilt. On 60 random magnets with small cells, in the DFT code but with smearing, older PAW data and coarser k-meshes, the spin–orbit part in its multicollinear form, which we trust less, differed from the projected form's by a median of 21%, and had the other sign for 6."}, "notes": ["With so heavy an element, second variation can be a third off a self-consistent result.", "The anisotropy is for 0 K, and includes the dipolar energy. We haven't tested the orbital moments against measurements.", "An element's sites are numbered as they come in the structure.", "The remaining notes are on the crystal's structure and ground state.", "r²SCAN puts the magnetic metals Cr, Fe and Co too low in energy beside many of their compounds, so one that has been made can seem unstable, most of all where that element is among its competing phases.", "r²SCAN can give a metal moments that are too large, or that the real one lacks, and can choose the wrong order."], "structure": {"cell": {"a": 4.954, "c": 23.991}, "sites": [["Hf", "3a", 0, 0, 0], ["Zr", "6c", 0, 0, 0.1416], ["Fe", "3b", 0, 0, 0.5], ["Fe", "6c", 0, 0, 0.333], ["Fe", "18h", 0.166, 0.834, 0.2504]], "relaxed_in": "r²SCAN", "starting_structure": "a calculated one from the Alexandria database"}, "values": {"anisotropy_constant_MJ_per_m3": -0.65, "anisotropy_energy_meV_per_magnetic_atom": -0.076, "easy_plane_at_right_angles_to": "c", "direction_is_clear_of_the_k_point_error": true, "field_that_turns_it_out_of_the_plane_T": 1.3, "spin_magnetisation_T": 1.24, "orbital_moments_μB": {"spins along c": {"Hf": -0.039, "Zr": -0.017, "Fe1": 0.042, "Fe2": 0.048, "Fe3": 0.045}, "spins along a": {"Hf": -0.043, "Zr": -0.023, "Fe1": 0.044, "Fe2": 0.039, "Fe3": 0.044}}}, "ground_state": {"method": "r²SCAN", "program": "dft", "energy_above_hull_meV_per_atom": 39, "magnetic_order": "ferrimagnetic"}, "notes_on_the_results": {"notes": ["Spin–orbit coupling is added to the collinear state by second variation. In r²SCAN the spin moments within atomic spheres are Hf −0.52, Zr −0.69, Fe1 2.40, Fe2 2.61, Fe3 2.51 μB. The magnetic atoms are taken to be those of Fe1, Fe2 and Fe3.", "The spins lie in the plane at right angles to c. Along c they cost 0.076 meV per magnetic atom more, so K = −0.65 MJ/m³, to within about 0.02 from the k-points and how they are summed.", "In meV per magnetic atom, the energy along a less that along c is made of −0.095 from spin–orbit coupling in second variation with smearing, +0.002 from removing the smearing and +0.016 from the dipolar fields between the atoms (without a sample's shape). Half the change in each element's spin–orbit energy is Hf +0.027, Zr −0.005, Fe −0.118. That splits what two elements cause together equally between them, and would add up to the first part if second order were exact.", "Orbital moments are means over a site's atoms, projected on orthogonalised (Löwdin) atomic orbitals, in second variation, and positive where parallel to the atom's spin.", "As a magnet it has no easy axis, and so no magnetic hardness.", "The dipolar part is summed over the spin density of the run without spin–orbit coupling. It leaves out each atom's field on itself, taking an atom to be all the points that lie nearest to it. With touching spheres as the atoms, it would be +0.017 meV per magnetic atom, in place of +0.016.", "In its projected form, r²SCAN sees the spin density only along the direction that is being tested, so a tilt of the spins away from that direction has no exchange field. Symmetry lets the spins cant when they lie along some of these directions. The projected form leaves out the energy of that canting, which can exceed the whole anisotropy, and reverse its sign.", "The finest k-mesh has 2,048 points. The directions' energies are summed on it by tetrahedra, which have no smearing but converge more slowly with the k-mesh. The density, the spin and orbital moments and the elements' shares have a Gaussian smearing of 0.1 eV. The PAW data and the cutoff, of 561 eV, are the defaults of the DFT code."]}, "run_times": {"this_property": ["r²SCAN single point (12 atoms, 256 k-points, spin-polarised): 78 s on 4 vCPUs (Intel Xeon).", "NumPy and SciPy, dipolar sum over the spin density: 14 s on 4 vCPUs (Intel Xeon).", "r²SCAN single point with force-theorem magnetic anisotropy, continued from the converged state (12 atoms, 256 k-points, 2,048-point k-mesh for the non-self-consistent bands, spin-polarised): 18 min on 4 vCPUs (Intel Xeon).", "Together these used 78 vCPU-minutes."]}}